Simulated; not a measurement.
{"formula": "AlSnIrO6", "space_group": "P-31c", "property": "refractive index and optical absorption", "method": {"name": "r²SCAN by independent particles, moved to HSE06's gap, without excitons, local fields, phonons or spin–orbit coupling", "program": "The DFT code (and the DFT code for the ground state's spin–orbit coupling)", "known_error": "In our test on PbTe, whose gap spin–orbit coupling nearly closes, this method falsely made it a solar cell of 28% efficiency."}, "notes": ["Spin–orbit coupling, which is left out, may change the gap and this spectrum.", "The onsets share the error of HSE06's gap. In our one test on a magnet of a 4d or 5d metal HSE06's gap was about 2 eV wider than the measured one, and in 44 magnetic insulators of 3d metals it missed by 0.7 eV on average.", "Coordinates of k are in the reciprocal axes of the conventional cell.", "The remaining notes are on the crystal's structure and ground state.", "With spin–orbit coupling a gap in r²SCAN is usually too narrow, so it needn't be nearer the real one than the gap without.", "The magnetic orders were compared without spin–orbit coupling, which is strong on Ir, and can change which is lowest.", "r²SCAN can choose the wrong magnetic order, or give one to a crystal that really has none."], "caution": "Some of these results are doubtful; see the notes after them.", "structure": {"cell": {"a": 4.972, "c": 8.804}, "sites": [["Al", "2c", "1/3", "2/3", 0.25], ["Sn", "2b", 0, 0, 0], ["Ir", "2d", "2/3", "1/3", 0.25], ["O", "12i", 0.0107, 0.3532, 0.1328]], "relaxed_in": "r²SCAN", "starting_structure": "a calculated one from the Alexandria database"}, "values": {"refractive_index_at_long_wavelengths": 4.02, "electronic_permittivity": 16.9, "refractive_index_at_589_nm": 0.35, "refractive_index_at_589_nm_by_polarisation": {"across c": 0.14, "along c": 0.78}, "birefringence_at_long_wavelengths": 1.849, "birefringence_at_589_nm": 0.639, "abbe_number": null, "onset_of_direct_absorption_at_1_per_μm_eV": 1.0, "onset_above_band_gap_eV": 0.01, "onset_of_direct_absorption_at_10_per_μm_eV": 1.0, "direct_absorption_at_589_nm_per_μm": 24, "efficiency_of_an_ideal_solar_cell_0.5_μm_thick_by_direct_absorption_percent": 31.0}, "ground_state": {"method": "r²SCAN", "program": "The DFT code, and the DFT code for spin–orbit coupling, in r²SCAN's locally collinear form", "energy_above_hull_meV_per_atom": 84, "magnetic_order": "antiferromagnetic"}, "notes_on_the_results": {"notes": ["Spin–orbit coupling takes much of r²SCAN's gap, so this spectrum, which lacks it, may be far from the real one.", "Every transition is moved up by 0.76 eV, which makes the least direct gap 1.00 eV, as in HSE06. That is also its band gap, to within 0.02 eV.", "The transition across r²SCAN's least direct gap, at a point near k = (0.18, −0.09, 0.09), is weak: its Kane energy 2|p|²/m is 0.15 eV, as a mean over polarisations (0.23 across c and 0.00 along c). No transition at that point up to 3.0 eV higher has a mean Kane energy of 1 eV. But absorption is strong just above that gap, so the transition across the least direct gap doesn't describe the edge.", "The polarisations' onsets lie close together: their spread, from where one reaches 1 per μm to where all do, is 0.01 eV.", "Up to 8 eV, the mean ε₂, smoothed by 0.1 eV, has peaks of 46 at 1.1 eV, 3.7 at 3.0 eV, 3.1 at 4.3 eV and 6.8 at 7.7 eV.", "Light of 589 nm lies above the direct gap, so the index there is the real part of a complex one, which we haven't tested and which can change fast with the wavelength. The mean index rises by 1.2141 from 656 to 486 nm, for an Abbe number of -0.5, which doesn't count, since the crystal absorbs at or near those wavelengths.", "The mean indices, the absorption, its onsets and the efficiency are from n and k averaged over the three principal polarisations, whose permittivities are the eigenvalues of the complex tensor. The electronic permittivity is the mean of those eigenvalues in the static limit, and so needn't be the mean index squared. At 589 nm the three polarisations have indices of 0.14, 0.14 and 0.78, and coefficients 4πk/λ of 31, 31 and 9.4 per μm. Where the polarisations differ much, a real film or powder can be far from their mean, depending on its grains' size and orientation. For the first and second polarisations, ε₁ is negative, and a flat face would reflect 83% of the light, so the coefficient says how fast light dies away inside the crystal, and not how much of a beam is absorbed. Strong transitions at lower photon energies push at least one polarisation's ε₁ near or below zero there. Local fields and those transitions' lifetimes would move and weaken that resonance, so the values at this wavelength are only rough.", "Sunlight (AM1.5G) offers 48.7 mA/cm² above the band gap of 0.99 eV, of which a film 500 nm thick on a mirror, with no reflection at its front, absorbs 48.0. With only the radiative loss of a perfect absorber with that gap, a film's efficiency would be 31.0%. That is as uncertain as the absorption near the edge.", "The shift exceeds the gap that it corrects, so the strength of the absorption near the edge is uncertain. Where that absorption is strong, the index is uncertain too, even at long wavelengths. In a magnet one shift for all transitions is crude, and those within an ion's own shell, which colour many such crystals, are missing. If p, d or f levels of Ir form a band edge, spin–orbit coupling mixes them, which can brighten a weak or forbidden transition, though not one that parity forbids.", "HSE06 can hold up moments and open a false gap in a compound of a 4d or 5d metal that is really a metal, as many ruthenates and molybdates are.", "The remaining notes are on the crystal's structure and ground state.", "Without a U, the gap in r²SCAN of a compound with moments on an open d shell can be several times too narrow.", "By the formula's charges, its Ir has four 5d electrons, and in an octahedron spin–orbit coupling usually leaves such an ion with no moment (J = 0). So the real crystal may well have no moments on Ir, and no order of them. In our tests K₂OsBr₆ and Ba₂YIrO₆ kept their moments even with the coupling, though both are really non-magnetic (Warzanowski et al., doi:10.1103/PhysRevB.108.125120, 2023; and Hammerath et al., arXiv:1707.06027, 2017).", "The two runs' gaps are none with the coupling and 0.22 eV without it, where one under 0.05 eV counts as none.", "With spin–orbit coupling, Ir's spin density can point many ways within each atom, and r²SCAN has no unique form for that. The run with it takes the locally collinear form, which follows the spin's direction at each point. The gap and Ir's spin can depend strongly on that choice, and on the code. The projected form, which is the DFT code's default and takes only the spin along one axis, tends to give narrower gaps, and the multicollinear form wider ones. None is known to be the most accurate."]}, "run_times": {"this_property": ["HSE06 single point with band energies (18 atoms, 48 k-points, bands at 9 k-points, spin-polarised): 4.2 min on 16 vCPUs (AMD EPYC).", "PBEsol+U single point, 2 runs (18 atoms, 18 k-points, spin-polarised): 10 to 27 s each on 4 vCPUs (AMD EPYC).", "PBEsol+U search for the lowest filling of the orbitals (18 atoms, 18 k-points, spin-polarised, light settings): 1.7 min on 4 vCPUs (AMD EPYC).", "PBEsol+U single point, 4 runs (18 atoms, 18 k-points, spin-polarised): 10 to 17 s each on 4 vCPUs (AMD EPYC), summing to 55 s.", "HSE06 single point with band energies (18 atoms, 48 k-points, bands at 9 k-points, spin-polarised): 1.8 min on 16 vCPUs (AMD EPYC).", "r²SCAN single point with independent-particle optics (18 atoms, 320 k-points, 126 bands, k·p interpolation between the k-points, spin-polarised): 47 s on 16 vCPUs (AMD EPYC).", "r²SCAN single point with independent-particle optics (18 atoms, 320 k-points, 1 k-point for the optics, 31 empty bands, spin-polarised): 29 s on 16 vCPUs (AMD EPYC).", "Together these used 2.2 vCPU-hours."]}}